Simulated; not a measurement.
{"formula": "BaSr(CO3)2", "space_group": "C2/c", "property": "Seebeck coefficient against doping and temperature", "of": {"carriers": "holes"}, "method": {"name": "Boltzmann equation at a constant relaxation time, on r²SCAN's bands with spin–orbit coupling", "program": "The DFT code and BoltzTraP2 26.3.1", "known_error": "In our only tests with gaps over 1 eV in r²SCAN, on three oxides and TiCoSb, whose gaps reach 2.2 eV, it fell short of all 14 measured coefficients, typically by a third."}, "notes": ["BoltzTraP2 interpolated the bands from 139 k-points that symmetry leaves distinct, and misses further points near the edges by about 1 meV.", "Each mass is that of one parabolic band with as many holes and the same conductivity or Seebeck coefficient.", "The values without an axis are for grains of all orientations side by side. In so low a symmetry the axes are the conductivity's principal ones, which are found anew at each doping and temperature.", "While one sign of carrier conducts, the coefficient depends on how the relaxation time changes with energy, and not on its length. The second set of values has scattering in proportion to the density of states, which in doped crystals missed measurements by more, nearly always falling short, and sometimes had the wrong sign.", "The highest power factor is sought among the dopings of 10¹⁷ to 10²¹ per cm³ that give the coefficient the carriers' own sign, and leave the Fermi level within 0.5 eV of the gap.", "Doping only moves the Fermi level in the static crystal's bands, which is crude at 10²¹ per cm³. Phonon drag and polarons are left out, and whether the crystal can be so doped or so heated isn't calculated.", "The remaining notes are on the crystal's structure and ground state.", "The gap in r²SCAN is typically 20 to 30% too narrow, by our tests."], "values": {"net_doping_per_cm3": [1e+18, 1e+19, 1e+20, 1e+21], "seebeck_coefficient_microvolt_per_K": {"300 K": [675, 477, 282, 106], "600 K": [742, 544, 346, 149], "900 K": [776, 577, 379, 181]}, "seebeck_coefficient_with_scattering_by_density_of_states_microvolt_per_K": {"300 K": [622, 424, 232, 69], "600 K": [699, 501, 303, 112], "900 K": [738, 539, 341, 145]}, "seebeck_coefficient_by_axis_microvolt_per_K": {"best conducting": {"300 K": [672, 474, 278, 113], "600 K": [748, 550, 352, 155], "900 K": [779, 580, 382, 183]}, "second": {"300 K": [679, 481, 286, 100], "600 K": [737, 538, 340, 143], "900 K": [772, 574, 376, 179]}, "third": {"300 K": [668, 470, 274, 95], "600 K": [735, 536, 338, 143], "900 K": [775, 577, 379, 184]}}, "conductivity_over_relaxation_time_1e18_per_ohm_m_s": {"300 K": [0.0089, 0.089, 0.89, 8.7], "600 K": [0.0077, 0.077, 0.76, 6.9], "900 K": [0.0061, 0.061, 0.6, 5.4]}, "conductivity_over_relaxation_time_by_axis_1e18_per_ohm_m_s": {"best conducting": {"300 K": [0.013, 0.13, 1.3, 12], "600 K": [0.011, 0.11, 1.1, 10], "900 K": [0.0088, 0.088, 0.87, 8.0]}, "second": {"300 K": [0.012, 0.12, 1.2, 12], "600 K": [0.01, 0.1, 1.0, 9.2], "900 K": [0.0081, 0.081, 0.8, 7.1]}, "third": {"300 K": [0.0022, 0.022, 0.21, 2.0], "600 K": [0.0018, 0.017, 0.17, 1.5], "900 K": [0.0014, 0.014, 0.13, 1.2]}}, "fermi_level_below_the_valence_band_top_eV": {"300 K": [-0.14, -0.08, -0.01, 0.08], "600 K": [-0.33, -0.21, -0.09, 0.05], "900 K": [-0.55, -0.37, -0.19, 0.01]}, "conductivity_mass_in_electron_masses": {"300 K": [3.2, 3.2, 3.2, 3.2], "600 K": [3.7, 3.7, 3.7, 4.1], "900 K": [4.6, 4.6, 4.7, 5.2]}, "seebeck_mass_in_electron_masses": {"300 K": [4.1, 4.1, 4.1, 3.9], "600 K": [3.4, 3.4, 3.4, 3.0], "900 K": [3.0, 3.0, 2.9, 2.7]}, "highest_power_factor_over_relaxation_time_1e10_W_per_m_K2_s": {"300 K": 11, "600 K": 16, "900 K": 18}, "doping_at_that_power_factor_per_cm3": {"300 K": 6e+20, "600 K": 7e+20, "900 K": 9e+20}, "seebeck_coefficient_at_that_power_factor_microvolt_per_K": {"300 K": 147, "600 K": 185, "900 K": 191}, "gap_of_these_bands_eV": 5.43}, "structure": {"cell": {"a": 8.672, "b": 10.243, "c": 7.024, "beta": 111.14}, "sites": [["Ba", "4e", 0, 0.1452, 0.25], ["Sr", "4e", 0, 0.5985, 0.25], ["C", "8f", 0.2475, 0.3802, 0.28], ["O", "8f", 0.1074, 0.3809, 0.1302], ["O", "8f", 0.1711, 0.2266, 0.6656], ["O", "8f", 0.1997, 0.0135, 0.6187]], "relaxed_in": "r²SCAN", "starting_structure": "a calculated one from the Alexandria database"}, "ground_state": {"method": "r²SCAN", "program": "dft", "energy_above_hull_meV_per_atom": 15, "magnetic_order": "none"}, "notes_on_the_results": {"notes": ["The bands have a gap of 5.43 eV, against a gap of 5.42 eV without spin–orbit coupling.", "Within 0.3 eV of their top, the valence bands have maxima at the zone-boundary point k = (0, 1, 0) (one valley) and at the zone-boundary point k = (1, 0, −0.5) (one valley, 0.28 eV lower). Here k is in the reciprocal axes of the conventional cell. Valleys with a barrier of under 15 meV between them count as one."]}, "run_times": {"this_property": ["r²SCAN+SOC single point with band energies, 3 runs (20 atoms, 36 k-points): from 20 s (bands at 12 k-points) to 40 s (bands at 123 k-points) on 16 vCPUs, summing to 81 s.", "BoltzTraP2, band interpolation and Boltzmann transport (20 atoms, 11 bands, 139 irreducible k-points): 5 s on 4 vCPUs (Intel Xeon).", "BoltzTraP2, band interpolation and search for valleys (20 atoms, 11 bands, 139 irreducible k-points): 3 s on 4 vCPUs (Intel Xeon).", "Together these used 22 vCPU-minutes."]}}